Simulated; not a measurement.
{"formula": "MnSi", "space_group": "P2_13", "property": "phonon-limited electrical resistivity", "method": {"name": "An attempt at harmonic phonons and their coupling to each spin's electrons by linear response in PBEsol, without spin–orbit coupling, and then at the Boltzmann equation with the spins held as they came out, whose result our own script scales to the converged plasma energies", "program": "dft"}, "notes": ["Magnons and disorder of the spins are left out. They add to the resistivity and mix the two spins' currents, the more so the nearer the ordering temperature is, which isn't calculated here.", "These numbers are for spins that are held in order, which can itself make directions differ. If the real crystal orders only below 300 K, or not at all, then at 300 K its current isn't polarised, and any disordered moments may scatter more than the phonons do.", "It's in PBEsol since the DFT code's linear response in r²SCAN doesn't take magnets.", "The remaining notes are on the crystal's structure and ground state.", "r²SCAN can give a metal moments that are too large, or that the real one lacks, and can choose the wrong order."], "caution": "Some of these results are doubtful; see the notes after them.", "structure": {"cell": {"a": 4.557}, "sites": [["Mn", "4a", 0.1109, 0.1109, 0.1109], ["Si", "4a", 0.4047, 0.4047, 0.4047]], "relaxed_in": "r²SCAN", "starting_structure": "a measured one from the Crystallography Open Database"}, "values": {"resistivity_300K_microohm_cm": null}, "measured": ["The measured Curie temperature is about 29 K, where helical order sets in, by heat capacity and resistivity, on a single crystal (Stishov et al., arXiv:cond-mat/0702460, 2007).", "The measured resistivity is 180 μΩ cm, at room temperature, by a six-point electrical measurement, on a single crystal (quoted by Schroeter et al., arXiv:1706.04046, 2017).", "A measured resistivity includes scattering by defects, and in a magnet by spins."], "ground_state": {"method": "r²SCAN", "program": "dft", "energy_above_hull_meV_per_atom": 0, "magnetic_order": "ferromagnetic"}, "notes_on_the_results": {"notes": ["No value is given. PBEsol loses or turns 59% of its moments, so the response would be of another state than the ground state's. Either state may be the real one.", "The run's numbers follow all the same. They may be far off.", "The DFT code relaxed the crystal again in PBEsol, starting from the ground state's magnetic order, where its volume is 5.6% smaller. The moments within its atoms' spheres are 60% below the ground state's, and its net moment is 0.91 μB per formula unit, against the ground state's 2.02. Linear response gave its harmonic phonons and their coupling to each spin's electrons, on a mesh that stands for a supercell 13 Å wide.", "With the spins held as they came out, the Boltzmann equation gives a perfect crystal 67.7 μΩ cm from phonons at 300 K. The mean free path, weighted by the current, is 3.22 nm.", "Carriers, in PBEsol: those of the majority spin have a plasma energy of 0.96 eV and 0.29 states per eV per atom, with λ = 0.13 and λ_tr = 0.13. Those of the minority have a plasma energy of 2.39 eV and 0.46 states per eV per atom, with λ = 0.60 and λ_tr = 0.66. λ_tr counts each collision by how much it turns the current.", "By Ziman's formula, each spin's conductivity goes as its plasma energy squared over λ_tr. If only phonons scatter, and no collision flips a spin, the current's spin polarisation is then −10%.", "By Drude's formula, the resistivity is scaled from the plasma energies on the Fermi surface's mesh to the converged ones. On half as many points along each axis of that mesh, it differs by 4%. For a spin that carries much of the current, the density of states on the mesh for the Fermi surface is 8% below the converged one, so λ is probably about as much too low. The phonons' own mesh wasn't refined. The phonons were calculated directly at none of the wavevectors that would double the primitive cell, so an instability there could be missed."], "on_the_method": {"known_error": "It leaves out magnons and disorder of the spins, and in our tests it gave 0.24 to 0.79 times the measured resistivities of seven magnets that are ordered at 300 K, and Fe's current a polarisation of 21%, against 77% measured in a film (arXiv:2412.20531). Those runs had passed the checks that this one failed."}}, "run_times": {"this_property": ["PBEsol single point, 2 runs (8 atoms, spin-polarised): 3 s (5×5×5 k-mesh) and 11 s (1,024 k-points) on 4 vCPUs (AMD EPYC).", "PBEsol relaxation (8 atoms, 432 k-points, spin-polarised, 6 steps): 12 s on 4 vCPUs (AMD EPYC).", "PBEsol DFPT electron–phonon coupling with its ground state and Boltzmann resistivity (8 atoms, 6×6×6 k-mesh, 3×3×3 q-mesh, 18×18×18 fine k- and q-mesh, spin-polarised): 13 min on 60 vCPUs (Intel Xeon).", "Together these used 13 vCPU-hours."]}}